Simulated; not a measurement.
{"formula": "C15H9BF2O3", "space_group": "P-1", "property": "band gap", "method": {"name": "HSE06, without phonons or spin–orbit coupling, but for the values that name the coupling", "program": "dft", "known_error": ""}, "notes": ["Coordinates of k are in the reciprocal axes of the conventional cell."], "values": {"band_gap_eV": 2.57, "gap_type": "indirect, but nearly direct", "valence_top_at": "zone-boundary point k = (0.5, 0.5, 0)", "conduction_bottom_at": "zone-boundary point k = (0.5, 0.5, 0.5)", "least_direct_gap_eV": 2.59, "least_direct_gap_at": "zone-boundary point k = (0.5, 0.5, 0.5)", "band_gap_with_spin_orbit_eV": 2.58}, "structure": {"cell": {"a": 6.972, "b": 9.568, "c": 9.647, "alpha": 74.39, "beta": 78.14, "gamma": 71.69}, "sites": [["C", "2i", 0.006, 0.3522, 0.4083], ["C", "2i", 0.0438, 0.1984, 0.4174], ["C", "2i", 0.0721, 0.4438, 0.2818], ["C", "2i", 0.146, 0.1365, 0.2987], ["C", "2i", 0.1744, 0.3824, 0.1609], ["C", "2i", 0.2094, 0.2274, 0.1705], ["C", "2i", 0.2202, 0.8744, 0.95], ["C", "2i", 0.2432, 0.4782, 0.0286], ["C", "2i", 0.2585, 0.731, 0.9246], ["C", "2i", 0.2593, 0.9885, 0.8349], ["C", "2i", 0.334, 0.4402, 0.8977], ["C", "2i", 0.3382, 0.9612, 0.6954], ["C", "2i", 0.3435, 0.7009, 0.7866], ["C", "2i", 0.3844, 0.5499, 0.7768], ["C", "2i", 0.382, 0.8187, 0.671], ["H", "2i", 0.0086, 0.8718, 0.4829], ["H", "2i", 0.0418, 0.5634, 0.2751], ["H", "2i", 0.0788, 0.599, 0.5007], ["H", "2i", 0.1781, 0.0166, 0.3053], ["H", "2i", 0.1621, 0.8927, 0.0587], ["H", "2i", 0.2302, 0.1012, 0.8521], ["H", "2i", 0.29, 0.1787, 0.0788], ["H", "2i", 0.3658, 0.0538, 0.6082], ["H", "2i", 0.4466, 0.793, 0.5656], ["B", "2i", 0.4743, 0.3269, 0.7058], ["O", "2i", 0.2111, 0.623, 0.0382], ["O", "2i", 0.3828, 0.3067, 0.8627], ["O", "2i", 0.4671, 0.494, 0.6637], ["F", "2i", 0.3266, 0.7598, 0.31], ["F", "2i", 0.3565, 0.2978, 0.6248]], "relaxed_in": "r²SCAN+rVV10", "starting_structure": "a measured one from the Crystallography Open Database"}, "ground_state": {"method": "r²SCAN+rVV10", "program": "dft", "energy_above_hull_meV_per_atom": 206, "band_gap_eV": 1.98, "magnetic_order": "none"}, "notes_on_the_results": {"notes": ["The gap with spin–orbit coupling is HSE06's, plus the 0.01 eV that the coupling adds to the gap in r²SCAN on this structure.", "The remaining notes are on the crystal's structure and ground state.", "Its volume ends 7% smaller than in the measured structure from which it began. The calculation leaves out thermal and zero-point expansion."]}, "run_times": {"this_property": ["HSE06 single point with band energies (60 atoms, 18 k-points, bands at 6 k-points): 33 s on 32 vCPUs (Intel Xeon).", "r²SCAN single point, 2 runs (60 atoms): 9 s (18 k-points) and 24 s (72 k-points) on 16 vCPUs (Intel Xeon).", "r²SCAN single point with band energies, 3 runs (60 atoms, 18 k-points): from 13 s (bands at 15 k-points) to 46 s (bands at 78 k-points) on 16 vCPUs (Intel Xeon), summing to 79 s.", "r²SCAN+SOC single point with band energies (60 atoms, 18 k-points, with a search for the band edges over many further k-points): 47 s on 16 vCPUs (Intel Xeon).", "Together these used 60 vCPU-minutes.", "Of these, the runs added for a study of the band edges with spin–orbit coupling (methods run: r²SCAN, r²SCAN+SOC) used 42 vCPU-minutes.", "A calculation may also rest on runs that weren't added for it."]}}